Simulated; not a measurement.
{"formula": "TiTa2Cr", "space_group": "P4/mmm", "property": "Bader charges", "method": {"name": "r²SCAN, with Bader's analysis of the density", "program": "our DFT code", "known_error": "In our tests on over 100 crystals, our DFT code's and VASP's mean charges of an element differed by 0.01 e in the median, and by about 0.3 e at most, in perchlorates, where our DFT code's match a calculation with all the electrons."}, "notes": ["A Bader charge is not an oxidation state: in a salt it's usually smaller, and in an alloy it also counts how the atoms share the space.", "Our own script averages the atoms' charges, and gives any maximum of the density on a bond between two like atoms of a non-metal or metalloid to those atoms.", "Electrons between the atoms, as in an electride, count as an atom's unless the density has a maximum there.", "The values leave out spin–orbit coupling.", "The remaining notes are on the crystal's structure and ground state.", "r²SCAN puts the magnetic metals Cr, Fe and Co too low in energy beside many of their compounds, so one that has been made can seem unstable, most of all where that element is among its competing phases.", "r²SCAN can give a metal moments that are too large, or that the real one lacks, and can choose the wrong order."], "caution": "The crystal's structure or ground state is in some doubt; see the notes after the results.", "values": {"mean_charges_e": {"Ti": 0.92, "Ta": -0.3, "Cr": -0.33}, "mean_basin_volumes_Å3": {"Ti": 11.7, "Ta": 19.7, "Cr": 13.5}}, "structure": {"cell": {"a": 3.115, "c": 6.653}, "sites": [["Ti", "1a", 0, 0, 0], ["Ta", "2h", 0.5, 0.5, 0.2741], ["Cr", "1b", 0, 0, 0.5]], "relaxed_in": "r²SCAN", "starting_structure": "a calculated one from the Alexandria database"}, "ground_state": {"method": "r²SCAN", "program": "our DFT code", "energy_above_hull_meV_per_atom": 107, "magnetic_order": "antiferromagnetic", "kind_of_order_is_decided_in_this_method": false}, "notes_on_the_results": {"notes": ["The remaining notes are on the crystal's structure and ground state.", "The magnetic order is undecided, since the lowest states are too close to rank with confidence."]}, "run_times": {"this_property": ["Our DFT code, r²SCAN single point with Bader charges (8 atoms, 676 k-points, spin-polarised): 85 s on 4 vCPUs (Intel Xeon)."]}}